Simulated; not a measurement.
{"what": "The least recoil energy that knocks NH₃ off a surface, as in sputtering and in the ion step of plasma atomic layer etching", "surface": "GaN(0001), with NH₂ on three in four of the top Ga atoms and NH₃ on the rest", "kick": "It's given to the group NH₃, led by its N, along the outward normal. All its atoms get the same velocity, whereas a real collision usually hits one. Of a recoil of the N alone, only 82% would be the motion of the group as a whole, so its threshold could be quite different.", "series": "Other records change the material, its ending, the modifier, its coverage, the kicked atoms or the angle.", "method": "Born–Oppenheimer molecular dynamics in plane-wave PAW DFT, with r²SCAN in VASP, a cutoff of 400 eV and no dipole correction. It has Γ alone, Gaussian smearing of 0.08 eV, whose free energy it follows, and the PAW files Ga_d, H and N.", "search": "The kicked atoms are given one common velocity, and the rest start still, at 0 K. Velocity Verlet moves them on VASP's forces, with no thermostat and a time step that keeps each move under about 0.1 Å. As bonds stretch, the electrons are solved again from spin-polarised starts, and a lower state is taken. A trial near the threshold then goes back to about where that state became the lower. The energy that it still gains is added to the outward motion of the kicked atoms and their ligands. A trial ends once the leading atom has turned back, or has come clear, with whatever it carries, by 2.5 Å more than the covalent radii's sum and at least 4 Å, or by 0.8 Å less once it's over the whole slab and pulled by under 0.2 eV/Å. One that does neither in 1.6 ps or 700 steps, or that nears the slab's next image, counts as not leaving. One that is clear counts as leaving if it has energy to spare. That is its kinetic energy along the normal, less the binding that remains and the numerical drift of the total energy, of which a hot molecule, or one with atoms that weren't kicked, is charged only its rise's share. The binding comes from the slab and the fragment calculated apart, each neutral and as it stands. Kicks are tried until one that takes it off and one that doesn't lie within 6%. That assumes that a stronger kick never does less, which can fail where the atom runs into others or can take them with it. Where that seemed likely, a weaker kick was tried too.", "limits": "This is one site and one direction, and counts only the first flight. What leaves is taken to be neutral, and the electrons stay in their lowest state that was found. Their total spin is free to change, which a real flight may be too quick for, and would then cost more. There are no vibrations, which would spread the threshold, and no spin–orbit coupling, which would lower it for a heavy open-shell atom. It isn't the ion energy at which sputtering begins, since an ion passes on only part of its energy, and that has to be turned outwards.", "check_against_measurements": "Three thresholds in r²SCAN were checked against electron-beam damage. A threshold's largest part is the energy to free an atom, which was checked by 24 elements' cohesive energies, without zero-point or spin–orbit terms. In r²SCAN those are a mean of 0.36 eV (6%) off, and the differences between elements 0.51 eV (25%), of which 94% have the right sign. The three thresholds meet the marks that were set beforehand, and those differences miss theirs, of 20%. Neither check has a surface of this sort, so it's unchecked.", "slab": "Ga₄₈H₃₆N₆₀, over 105 Å². The slab was cut from the bulk crystal, with 4 bilayers, and H on three in four of the back's N atoms, which fills its bands. The lowest 2 bilayers and those H are held. The best arrangements from annealing with the learned potential PET-MAD-S were at most 0.01 eV lower in DFT. The slab is undoped, so the field of the crystal's spontaneous polarisation isn't screened by carriers. Its lattice is r²SCAN+rVV10's, from our DFT code. Its free atoms were relaxed in r²SCAN in VASP, to a largest force of 0.02 eV/Å.", "threshold_in_r²SCAN": {"eV": 2.47, "between_eV": [2.39, 2.521], "found": "where the spare energy vanishes, by interpolation", "the_N_leaves_just_above_it_as": "NH₃", "ratio_to_the_frozen_removal_energy": 1.05}, "the_kicked_atoms": {"about": "In r²SCAN, before the kick. Bonds are judged by distance, up to 1.25 times the covalent radii's sum, but none is counted between a compound's cations, and only one for an H on a non-metal. Bader's charges scatter by about 0.1 e between like atoms.", "kicked_mass_Da": 17.0, "depth_of_the_N_under_the_highest_atom_Å": 0.55, "bonds_to_the_rest_Å": {"N–Ga": [2.0]}, "bonds_within_the_group_Å": {"N–H": [1.03, 1.04, 1.04]}, "Bader_charges_e": {"the_kicked_N": -1.42, "the_whole_group": 0.09, "mean_of_the_atoms_that_hold_it": {"Ga": 1.62}}, "the_slab's_gap_on_these_k_points_eV": 2.69}, "frozen_removal_energy": {"about": "The energy to take the kicked atoms far away with every atom frozen, theirs and the slab's, as single points on the r²SCAN structure. The slab and the free atoms are each neutral, and each the lowest that a few starting spins led to. The other methods start from r²SCAN's electronic states, and only rVV10 has long-range dispersion. Nothing relaxes, so it's more than a desorption energy.", "eV": {"r²SCAN": 2.35, "r²SCAN+rVV10": 2.57, "PBEsol": 2.38, "RPBE": 1.48, "HSE06": 2.19}, "the_methods": "agree that it costs energy", "spread_eV": 1.08, "spread_%_of_r²SCAN's": 46.0, "moments_in_r²SCAN_μB": {"free NH₃": 0, "the slab that is left": 0.0}}, "trials_in_r²SCAN": [{"kick_eV": 2.39, "outcome": "NH₃ comes clear, but would fall back", "after_fs": 159, "steps_calculated": 106, "highest_rise_of_the_group's_centre_Å": 3.51, "binding_that_remains_eV": 0.07, "spare_eV": -0.06, "drift_of_the_total_energy_%_of_the_kick": 6.7}, {"kick_eV": 2.521, "outcome": "NH₃ leaves", "after_fs": 141, "steps_calculated": 94, "highest_rise_of_the_group's_centre_Å": 3.61, "binding_that_remains_eV": 0.08, "spare_eV": 0.04, "drift_of_the_total_energy_%_of_the_kick": 6.4}, {"kick_eV": 2.736, "outcome": "NH₃ leaves", "after_fs": 118, "steps_calculated": 79, "highest_rise_of_the_group's_centre_Å": 3.62, "binding_that_remains_eV": 0.06, "spare_eV": 0.34, "drift_of_the_total_energy_%_of_the_kick": 5.9}, {"kick_eV": 3.593, "outcome": "NH₃ leaves", "after_fs": 81, "steps_calculated": 56, "highest_rise_of_the_group's_centre_Å": 3.6, "kinetic_energy_along_the_normal_eV": 1.28, "binding_that_remains_eV": 0.08, "spare_eV": 1.1, "drift_of_the_total_energy_%_of_the_kick": 4.2}], "the_slowest_flight_that_left": {"about": "In r²SCAN, after the kick of 2.521 eV. The rise, the kinetic energy and the pull are along the normal, for the centre of mass of the kicked atoms with any ligands that hung on them, less any that have broken away. Their moment is that within the PAW spheres, which hold only part of it.", "columns": ["fs", "rise_Å", "kinetic_energy_eV", "the_cell's_potential_energy_eV", "pull_back_eV_per_Å", "moment_μB"], "rows": [[10.3, 0.52, 1.81, 0.72, 1.79, 0.0], [23.8, 1.04, 1.01, 1.49, 1.15, 0.0], [40.3, 1.54, 0.63, 1.82, 0.43, 0.0], [59.8, 2.02, 0.47, 1.9, 0.23, 0.0], [82.3, 2.51, 0.37, 1.88, 0.19, 0.0], [107.8, 3.01, 0.31, 1.94, 0.09, 0.0], [134.8, 3.5, 2.06, 0.01, 0.0]], "hardest_pull_eV_per_Å": 1.9, "at_a_rise_of_Å": 0.45, "as_NH₃_comes_clear": {"angle_from_the_normal_deg": 5, "kinetic_energy_of_its_sideways_motion_eV": 0.0, "kinetic_energy_of_its_rotation_and_vibration_eV": 0.03, "kinetic_energy_of_the_slab_eV": 0.26, "largest_move_of_an_atom_of_the_slab_Å": 0.77}}, "tests_of_the_method": {"The frozen removal energy in r²SCAN on a shifted 2×2 mesh": {"eV": 2.35, "difference_eV": 0.0, "difference_%": 0.1}}, "structure": {"about": "In Å, with atoms counted from 0.", "cell": [[11.006, 0.0, 0.0], [-5.503, 9.531, 0.0], [0.0, 0.0, 25.8]], "symbols": ["N", "N", "N", "N", "N", "N", "N", "N", "N", "N", "N", "N", "Ga", "Ga", "Ga", "Ga", "Ga", "Ga", "Ga", "Ga", "Ga", "Ga", "Ga", "Ga", "N", "N", "N", "N", "N", "N", "N", "N", "N", "N", "N", "N", "Ga", "Ga", "Ga", "Ga", "Ga", "Ga", "Ga", "Ga", "Ga", "Ga", "Ga", "Ga", "N", "N", "N", "N", "N", "N", "N", "N", "N", "N", "N", "N", "Ga", "Ga", "Ga", "Ga", "Ga", "Ga", "Ga", "Ga", "Ga", "Ga", "Ga", "Ga", "N", "N", "N", "N", "N", "N", "N", "N", "N", "N", "N", "N", "Ga", "Ga", "Ga", "Ga", "Ga", "Ga", "Ga", "Ga", "Ga", "Ga", "Ga", "Ga", "H", "H", "H", "H", "H", "H", "H", "H", "H", "N", "H", "H", "H", "N", "H", "H", "N", "H", "H", "N", "H", "H", "N", "H", "H", "N", "H", "H", "H", "N", "H", "H", "N", "H", "H", "H", "N", "H", "H", "N", "H", "H", "N", "H", "H", "N", "H", "H"], "positions": [[-0.917, 4.766, 2.954], [-0.921, 7.942, 3.02], [-3.667, 9.528, 3.02], [1.836, 3.18, 3.02], [1.836, 6.351, 3.02], [4.586, 1.588, 2.954], [4.582, 4.766, 3.02], [4.586, 7.943, 2.954], [7.339, 0.003, 3.02], [7.339, 3.174, 3.02], [-3.667, 6.357, 3.02], [10.085, 1.588, 3.02], [-1.795, 6.286, 3.603], [3.708, 0.068, 3.603], [0.917, 1.588, 3.64], [0.839, 4.766, 3.604], [0.917, 7.943, 3.64], [3.708, 3.109, 3.604], [3.708, 6.422, 3.604], [3.708, 9.463, 3.604], [6.342, 1.589, 3.604], [6.42, 4.766, 3.64], [6.342, 7.943, 3.603], [-1.795, 3.245, 3.604], [-1.834, 6.354, 5.56], [3.668, 0.0, 5.56], [0.917, 1.588, 5.56], [0.917, 4.766, 5.56], [0.917, 7.943, 5.56], [3.668, 3.177, 5.56], [3.668, 6.354, 5.56], [9.171, 0.0, 5.56], [6.42, 1.588, 5.56], [6.42, 4.766, 5.56], [-4.586, 7.943, 5.56], [-1.834, 3.177, 5.56], [-0.917, 4.766, 6.198], [-0.917, 7.943, 6.198], [1.834, 0.0, 6.198], [1.834, 3.177, 6.198], [1.834, 6.354, 6.198], [4.586, 1.588, 6.198], [4.586, 4.766, 6.198], [4.586, 7.943, 6.198], [7.337, 0.0, 6.198], [7.337, 3.177, 6.198], [-3.668, 6.354, 6.198], [-0.917, 1.588, 6.198], [-0.919, 4.768, 8.156], [-0.915, 7.941, 8.155], [1.835, 0.004, 8.155], [1.83, 3.173, 8.146], [1.833, 6.361, 8.146], [4.586, 1.587, 8.156], [4.593, 4.765, 8.146], [4.588, 7.944, 8.156], [1.83, 9.529, 8.147], [7.337, 3.183, 8.147], [7.334, 6.354, 8.155], [-0.912, 1.587, 8.147], [-1.838, 6.357, 8.81], [-1.834, 9.527, 8.81], [0.917, 1.588, 8.821], [0.924, 4.768, 8.792], [0.917, 7.944, 8.821], [3.664, 3.182, 8.793], [3.667, 6.349, 8.792], [9.166, 0.005, 8.797], [6.427, 1.593, 8.797], [6.421, 4.766, 8.821], [-4.581, 7.946, 8.81], [9.171, 3.171, 8.797], [-1.847, 6.352, 10.773], [-1.826, 9.522, 10.773], [0.916, 1.586, 10.769], [0.926, 4.769, 10.739], [0.915, 7.944, 10.77], [3.661, 3.183, 10.739], [3.667, 6.345, 10.739], [9.157, 0.005, 10.747], [6.431, 1.598, 10.747], [6.422, 4.766, 10.769], [-4.582, 7.954, 10.773], [9.174, 3.162, 10.747], [-0.911, 4.756, 11.317], [-0.909, 7.927, 11.436], [1.844, 0.015, 11.436], [1.831, 3.18, 11.419], [1.838, 6.355, 11.419], [4.59, 1.599, 11.318], [4.585, 4.761, 11.419], [4.574, 7.942, 11.317], [7.325, 0.003, 11.427], [7.346, 3.185, 11.427], [7.319, 6.355, 11.436], [10.091, 1.577, 11.426], [-0.904, 7.942, 2.0], [1.828, 0.011, 2.0], [1.828, 3.165, 2.0], [1.828, 6.365, 2.0], [4.598, 4.766, 2.0], [1.828, 9.52, 2.0], [7.331, 3.188, 2.0], [7.33, 6.342, 2.0], [-0.904, 1.588, 2.0], [-0.852, 4.659, 13.312], [-1.723, 4.185, 13.619], [0.001, 4.114, 13.567], [-0.78, 5.613, 13.684], [-0.849, 7.724, 13.346], [-1.753, 7.484, 13.742], [-0.479, 8.519, 13.863], [1.99, 0.173, 13.345], [-2.85, 9.043, 13.741], [1.118, 0.095, 13.864], [1.721, 3.2, 13.34], [1.836, 2.219, 13.622], [2.544, 3.652, 13.739], [1.909, 6.443, 13.34], [1.887, 5.505, 13.741], [1.003, 6.836, 13.621], [4.648, 1.702, 13.312], [5.494, 1.185, 13.62], [4.694, 2.714, 13.565], [3.787, 1.288, 13.688], [4.624, 4.659, 13.34], [3.821, 5.144, 13.739], [5.416, 5.25, 13.62], [4.459, 7.943, 13.312], [5.248, 7.404, 13.686], [4.484, 8.935, 13.618], [3.56, 7.477, 13.567], [7.175, 0.081, 13.349], [1.646, 8.661, 13.717], [8.039, 0.456, 13.741], [7.489, 3.281, 13.349], [6.68, 3.782, 13.714], [7.379, 2.346, 13.745], [7.111, 6.405, 13.345], [7.618, 5.693, 13.866], [-3.656, 7.312, 13.737], [10.101, 1.409, 13.349], [-0.068, 1.862, 13.714], [9.345, 1.972, 13.741]], "held_atoms": [0, 1, 2, 3, 4, 5, 6, 7, 8, 9, 10, 11, 12, 13, 14, 15, 16, 17, 18, 19, 20, 21, 22, 23, 24, 25, 26, 27, 28, 29, 30, 31, 32, 33, 34, 35, 36, 37, 38, 39, 40, 41, 42, 43, 44, 45, 46, 47, 96, 97, 98, 99, 100, 101, 102, 103, 104], "kicked_atoms": [105, 106, 107, 108], "direction_of_the_kick": [0, 0, 1], "moves_of_over_0.2_Å_by_the_end_of_the_trial_at_2.521_eV": {"Ga 84": [-0.01, 0.0, -0.46], "N 105": [0.12, 0.09, 3.72], "H 106": [0.15, 0.91, 2.95], "H 107": [-0.17, 0.35, 2.65], "H 108": [-0.27, -1.77, 3.7], "N 109": [-0.29, 0.22, 0.07], "H 110": [0.62, -0.44, 0.16], "H 119": [-0.28, -0.09, -0.02], "H 120": [0.15, 0.11, 0.11], "H 129": [0.25, 0.02, -0.03], "H 131": [0.25, -0.06, 0.12], "H 133": [0.23, -0.09, -0.03], "H 139": [0.05, -0.24, -0.1], "H 140": [0.38, -0.23, 0.08], "H 143": [0.08, 0.25, 0.02]}}, "run_times": ["r²SCAN relaxation in VASP (144 atoms): 637 s on 32 vCPUs (AMD EPYC).", "single point in VASP (r²SCAN), 8 runs (140 to 144 atoms): 152 to 864 s each on 32 vCPUs (AMD EPYC, Intel Xeon).", "single points of a free atom or molecule in VASP, in several spin states (r²SCAN), 5 runs (4 atoms): 36 to 63 s each on 16 vCPUs (AMD EPYC, Intel Xeon).", "a leg of a r²SCAN trajectory in VASP, 7 runs (144 atoms): 403 to 4,780 s each on 32 vCPUs (AMD EPYC, Intel Xeon).", "single points in VASP (r²SCAN, r²SCAN+rVV10, PBEsol, RPBE), 2 runs (140 to 144 atoms): 201 to 236 s each on 32 vCPUs (AMD EPYC).", "single points of a free atom or molecule in VASP, in several spin states (r²SCAN, r²SCAN+rVV10, PBEsol, RPBE) (4 atoms): 67 s on 16 vCPUs (AMD EPYC).", "r²SCAN single point in VASP, with Bader's charges by critic2 (144 atoms): 118 s on 32 vCPUs (AMD EPYC).", "single points in VASP (r²SCAN, HSE06), 2 runs (140 to 144 atoms): 814 to 1,070 s each on 32 vCPUs (AMD EPYC).", "single points of a free atom or molecule in VASP, in several spin states (r²SCAN, HSE06) (4 atoms): 54 s on 16 vCPUs (AMD EPYC)."]}